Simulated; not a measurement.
{"formula": "C21H15FO2", "space_group": "P2_1", "property": "effective masses", "method": {"name": "r²SCAN+rVV10 without spin–orbit coupling or phonons, as the bare bands' conductivity masses, averaged over each edge's carriers at 300 K", "program": "The DFT code and BoltzTraP2 26.3.1"}, "notes": ["A carrier's mass is the harmonic mean over directions.", "The distance to the next band is the least at one k-point, among the states within 0.1 eV of the edge.", "Coordinates of k are in the reciprocal axes of the conventional cell.", "The remaining notes are on the crystal's structure and ground state.", "In a crystal of molecules, the gap in r²SCAN+rVV10 was typically 35 to 45% narrower than by G₀W₀ in our tests."], "values": {"electron_mass_mₑ": 11, "electron_masses_by_direction_mₑ": {"at 4° from [10−1]": 6.8, "at 19° from [101]": 10, "along b": 32}, "electron_density_of_states_mass_mₑ": 9.9, "effective_density_of_conduction_states_at_300_K_per_cm3": 7.8e+20, "conduction_bottom_at": "near k = (0.43, 0.08, 0.04)", "distance_to_the_next_conduction_band_eV": 0.0, "hole_mass_mₑ": 13, "hole_masses_by_direction_mₑ": {"at 3° from [101]": 9.8, "along b": 10, "at 13° from [10−1]": 30}, "hole_density_of_states_mass_mₑ": 14, "effective_density_of_valence_states_at_300_K_per_cm3": 1.3e+21, "valence_top_at": "near k = (0.43, 0.08, 0.04)", "distance_to_the_next_valence_band_eV": 0.0}, "structure": {"cell": {"a": 6.118, "b": 15.113, "c": 8.036, "beta": 96.58}, "sites": [["C", "2a", -0.013, 0, 0.2657], ["C", "2a", 0.0236, 0.7678, 0.7952], ["C", "2a", 0.0367, 0.3536, 0.2505], ["C", "2a", 0.0588, 0.5119, 0.9056], ["C", "2a", 0.0875, 0.049, -0.0043], ["C", "2a", 0.1082, 0.9006, 0.6616], ["C", "2a", 0.1922, 0.0277, 0.3407], ["C", "2a", 0.2202, 0.7294, 0.7554], ["C", "2a", 0.2115, 0.1669, 0.6247], ["C", "2a", 0.2629, 0.0129, 0.5252], ["C", "2a", 0.292, 0.0756, 0.0731], ["C", "2a", 0.2839, 0.2441, 0.7062], ["C", "2a", 0.3061, 0.8641, 0.6238], ["C", "2a", 0.344, 0.0652, 0.2445], ["C", "2a", 0.3638, 0.7771, 0.6691], ["C", "2a", 0.3555, 0.0958, 0.6132], ["C", "2a", 0.3545, 0.6827, 0.2383], ["C", "2a", 0.4209, 0.8363, 0.1327], ["C", "2a", 0.4203, 0.9319, 0.5407], ["C", "2a", 0.426, 0.6045, 0.3188], ["C", "2a", 0.4972, 0.7533, 0.2229], ["H", "2a", 0.0434, 0.0561, 0.8622], ["H", "2a", 0.0419, 0.1615, 0.5686], ["H", "2a", 0.0846, 0.2287, 0.136], ["H", "2a", 0.1349, 0.4717, 0.6622], ["H", "2a", 0.1885, 0.3828, 0.2201], ["H", "2a", 0.1705, 0.2989, 0.7128], ["H", "2a", 0.1836, 0.6889, 0.1857], ["H", "2a", 0.2574, 0.6621, 0.7948], ["H", "2a", 0.2426, 0.8436, 0.1247], ["H", "2a", 0.3102, 0.5511, 0.3295], ["H", "2a", 0.4099, 0.1044, -0.0021], ["H", "2a", 0.4644, 0.8359, 0.0043], ["H", "2a", 0.4978, 0.8944, 0.1943], ["H", "2a", 0.5167, 0.7491, 0.6365], ["H", "2a", 0.5036, 0.0848, 0.3056], ["O", "2a", 0.074, 0.9846, 0.6071], ["O", "2a", 0.4008, 0.4298, 0.5112], ["F", "2a", 0.2581, 0.4862, 0.9801]], "relaxed_in": "r²SCAN+rVV10", "starting_structure": "a measured one from the Crystallography Open Database"}, "ground_state": {"method": "r²SCAN+rVV10", "program": "dft", "energy_above_hull_meV_per_atom": 212, "magnetic_order": "none"}, "notes_on_the_results": {"notes": ["The remaining notes are on the crystal's structure and ground state.", "Its volume ends 7% smaller than in the measured structure from which it began. The calculation leaves out thermal and zero-point expansion."], "on_the_method": {"known_error": "We have no test on crystals of molecules or on bands as narrow as its electrons' and holes', whose masses depend strongly on the functional, and whose real carriers often hop as small polarons."}}, "run_times": {"this_property": ["r²SCAN+rVV10 single point with band energies, 6 runs (78 atoms, 12 k-points): from 20 s (bands at 2 k-points) to 6.3 min (bands at 320 k-points) on 16 vCPUs (Intel Xeon), summing to 19 min.", "BoltzTraP2, band interpolation and Boltzmann transport (78 atoms, 9 bands, 215 irreducible k-points): 4 s on 4 vCPUs (Intel Xeon).", "Together these used 5.1 vCPU-hours."]}}